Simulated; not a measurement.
{"formula": "Sr3CoN3", "space_group": "P6_3/m", "property": "phonon spectrum", "method": {"name": "harmonic phonons by finite displacements in r²SCAN", "program": "The DFT code for the forces and phonopy 4.13 for the interpolation, with our own scripts for the force constants and sums", "known_error": "In our tests of r²SCAN on magnetic insulators, mostly with a U, the highest optical frequency at Γ, without any longitudinal shift, was typically 1% from the measured one and at worst 35% (17 crystals), and the entropy, which lacks the spins' part, up to 22% too low (4)."}, "notes": ["The force constants are from frozen waves at 8 distinct wavevectors, on a superlattice that is at least 10 Å across.", "Its magnetic state has less symmetry than its space group, as has any distortion that comes with it, which can split modes, and where it makes two kinds of one named point, the softer is listed.", "The sums over the modes are given whether or not the crystal survives to each temperature, and leave out anharmonicity, thermal expansion and the spins' part.", "An instability between the calculated wavevectors could be missed, as could a weak one to a uniform strain.", "The Debye temperature is that of a Debye spectrum with the same mean frequency, and can lie far from the usual one, which rests on the sound waves.", "The dispersion's lines are in the reciprocal axes of the conventional cell, and run from Γ up to the wave that doubles the primitive cell. A point with * is interpolated, which is least sure for the lowest branches, and can make a real mode imaginary. The moments make some equivalent directions unlike. Each line is only one of those, and its indices don't say which. Without the LO–TO splitting, its longitudinal modes may be too low at ζ = 0, and any interpolated point is less sure.", "The remaining notes are on the crystal's structure and ground state.", "r²SCAN can choose the wrong magnetic order, or give one to a crystal that really has none."], "caution": "Some of these results are doubtful; see the notes after them.", "structure": {"cell": {"a": 7.611, "c": 5.277}, "sites": [["Sr", "6h", 0.3649, 0.0777, 0.25], ["Co", "2c", "1/3", "2/3", 0.25], ["N", "6h", 0.1097, 0.6941, 0.25]], "relaxed_in": "r²SCAN", "starting_structure": "a calculated one from the Materials Project"}, "values": {"has_imaginary_modes": false, "highest_frequency_cm-1": 634, "optical_frequencies_at_gamma_cm-1": [101, 101, 103, 120, 120, 128, 128, 129, 129, 130, 135, 135, 140, 155, 165, 174, 185, 199, 200, 200, 201, 275, 277, 286, 287, 289, 305, 305, 346, 371, 376, 384, 386, 567, 582, 609, 612, 620, 622], "frequencies_at_zone_boundary_cm-1": {"M": [53, 68, 70, 74, 84, 101, 104, 112, 115, 115, 132, 132, 136, 145, 145, 150, 154, 161, 172, 178, 201, 204, 214, 218, 270, 271, 283, 291, 302, 309, 326, 335, 354, 375, 380, 388, 576, 584, 609, 615, 632, 632], "A": [76, 76, 77, 77, 106, 106, 106, 106, 122, 122, 144, 144, 153, 153, 154, 154, 156, 156, 183, 183, 202, 202, 204, 204, 299, 299, 308, 308, 309, 309, 386, 386, 397, 397, 399, 399, 572, 572, 609, 609, 612, 612], "L": [85, 85, 92, 92, 96, 96, 111, 111, 118, 118, 120, 120, 145, 145, 152, 152, 169, 169, 183, 183, 206, 206, 209, 209, 308, 308, 314, 314, 333, 333, 346, 346, 386, 386, 402, 402, 581, 581, 614, 614, 616, 616]}, "dispersion_cm-1": {"(ζ, 0, 0)": {"ζ = 0": [0, 0, 0, 101, 101, 103, 120, 120, 128, 129, 129, 129, 130, 135, 135, 140, 155, 165, 174, 185, 199, 200, 200, 201, 275, 277, 286, 287, 289, 305, 305, 346, 371, 376, 384, 386, 567, 582, 609, 612, 620, 622], "ζ = 1/4*": [34, 34, 57, 86, 100, 105, 107, 111, 115, 124, 131, 132, 135, 139, 146, 146, 152, 167, 167, 182, 197, 203, 210, 213, 273, 274, 284, 288, 295, 307, 315, 343, 367, 375, 383, 385, 573, 585, 610, 611, 626, 628], "ζ = 1/2": [54, 68, 70, 75, 83, 100, 104, 113, 114, 116, 132, 133, 136, 144, 145, 151, 155, 161, 172, 177, 199, 205, 218, 219, 271, 272, 283, 290, 303, 307, 325, 336, 358, 375, 382, 388, 580, 585, 611, 615, 631, 633]}, "(ζ, ζ, 0)": {"ζ = 0": [0, 0, 0, 101, 101, 103, 120, 120, 128, 129, 129, 129, 130, 135, 135, 140, 155, 165, 174, 185, 199, 200, 200, 201, 275, 277, 286, 287, 289, 305, 305, 346, 371, 376, 384, 386, 567, 582, 609, 612, 620, 622], "ζ = 1/3*": [66, 67, 77, 78, 80, 80, 104, 113, 114, 121, 134, 134, 135, 139, 139, 154, 160, 161, 174, 175, 203, 213, 214, 215, 268, 275, 277, 295, 306, 308, 330, 331, 352, 373, 386, 388, 582, 584, 606, 626, 627, 634], "ζ = 1/2": [54, 69, 71, 74, 83, 100, 104, 112, 114, 116, 132, 132, 135, 145, 145, 150, 155, 161, 172, 178, 202, 206, 218, 218, 270, 271, 283, 292, 303, 308, 324, 336, 357, 374, 384, 388, 579, 587, 612, 613, 632, 633]}, "(0, 0, ζ)": {"ζ = 0": [0, 0, 0, 101, 101, 103, 120, 120, 128, 129, 129, 129, 130, 135, 135, 140, 155, 165, 174, 185, 199, 200, 200, 201, 275, 277, 286, 287, 289, 305, 305, 346, 371, 376, 384, 386, 567, 582, 609, 612, 620, 622], "ζ = 1/4*": [40, 41, 85, 92, 93, 107, 112, 112, 115, 116, 131, 146, 147, 147, 147, 150, 158, 172, 177, 178, 200, 201, 202, 202, 292, 293, 294, 299, 300, 304, 343, 369, 382, 386, 390, 391, 568, 578, 608, 611, 616, 618], "ζ = 1/2": [76, 76, 77, 77, 106, 106, 106, 106, 122, 122, 144, 144, 153, 153, 154, 154, 156, 156, 183, 183, 202, 202, 204, 204, 299, 299, 308, 308, 309, 309, 386, 386, 397, 397, 399, 399, 572, 572, 609, 609, 612, 612]}}, "density_of_states": {"bin_width_cm-1": 40, "percent_of_modes": [1, 5, 17, 17, 9, 9, 1, 12, 5, 9, 1, 0, 0, 0, 5, 10]}, "mean_frequency_cm-1": 261, "mean_frequency_by_element_cm-1": {"Sr": 132, "Co": 249, "N": 394}, "debye_temperature_of_the_mean_frequency_K": 501, "widest_gap_cm-1": 165, "branch_groups": [{"branches": 20, "range_cm-1": [0, 185], "kinetic_energy_percent": {"Sr": 81, "Co": 15}}, {"branches": 4, "range_cm-1": [197, 219], "kinetic_energy_percent": {"Co": 44, "Sr": 40, "N": 17}}, {"branches": 12, "range_cm-1": [268, 402], "kinetic_energy_percent": {"N": 95}}, {"branches": 2, "range_cm-1": [567, 587], "kinetic_energy_percent": {"N": 100}}, {"branches": 4, "range_cm-1": [606, 634], "kinetic_energy_percent": {"N": 75, "Co": 25}}], "zero_point_energy_meV_per_atom": 48.5, "vibrational_free_energy_meV_per_atom": {"50 K": 48, "100 K": 46, "200 K": 32, "298 K": 8, "600 K": -102, "1000 K": -306}, "vibrational_entropy_J_per_K_mol_atoms": {"50 K": 2.3, "100 K": 8.0, "200 K": 18.6, "298 K": 26.5, "600 K": 42.5, "1000 K": 54.9}, "isochoric_heat_capacity_J_per_K_mol_atoms": {"50 K": 5.1, "100 K": 11.7, "200 K": 18.4, "298 K": 21.3, "600 K": 23.9, "1000 K": 24.5}, "isochoric_specific_heat_at_298_K_J_per_g_K": 0.409, "mean_on_site_force_constant_N_per_m": {"Sr": 103, "Co": 319, "N": 145}, "rms_displacement_along_one_axis_at_298_K_Å": {"Sr": 0.088, "Co": 0.08, "N": 0.093}, "rms_displacement_along_one_axis_at_0_K_Å": {"Sr": 0.041, "Co": 0.041, "N": 0.061}, "rms_displacement_by_axis_at_298_K_Å": {"Sr": {"c": 0.083, "perpendicular to c": 0.091}, "Co": {"c": 0.08, "perpendicular to c": 0.08}, "N": {"c": 0.094, "perpendicular to c": 0.092}}}, "ground_state": {"method": "r²SCAN", "program": "dft", "energy_above_hull_meV_per_atom": 0, "magnetic_order": "antiferromagnetic", "kind_of_order_is_decided_in_this_method": false}, "notes_on_the_results": {"notes": ["With so small a gap the electrons are smeared by 0.15 eV, as a metal's are, which can put some of them across it.", "The band gap in r²SCAN is too small for Born charges, so the LO–TO splitting is left out near Γ, and the top of each band of modes may be too low. So may the highest frequency, and any gap between the bands may be too wide or not be real.", "The zone's boundary is listed only where a wave doubles the cell. The softest mode there has 78% of its kinetic energy on Sr and 13% on Co, and moves the atoms mostly perpendicular to c. Sr moves furthest.", "The forces are those of its calculated antiferromagnetic order at 0 K.", "The remaining notes are on the crystal's structure and ground state.", "The magnetic order is undecided, since the states that were compared may fill their orbitals differently.", "Calculated moments can open a gap as narrow as this crystal's in one that is really a metal, as r²SCAN's do in TaSe₂, though a real gap may also be wider."]}, "run_times": {"this_property": ["r²SCAN single point, 115 runs (spin-polarised): from 32 s (28 atoms, 96 k-points) to 2.2 min (56 atoms, 48 k-points) on 16 vCPUs (AMD EPYC), summing to 2.7 h.", "phonopy, phonon spectrum and thermal properties from given force constants (14 atoms): 2 s on 4 vCPUs (AMD EPYC).", "phonopy, phonon density of states from given force constants (14 atoms): 1 s on 4 vCPUs (AMD EPYC).", "phonopy, phonon dispersion from given force constants (14 atoms): 2 s on 4 vCPUs (AMD EPYC).", "Together these used 44 vCPU-hours."]}}